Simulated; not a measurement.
{"formula": "AgCuSnTe3", "space_group": "P2_1/m", "property": "surface energy and work function", "of": {"face": "(1 0 1)", "termination": "Sn, with Te at 1.28 Å beneath it as cut"}, "method": {"name": "r²SCAN+rVV10 on a slab", "program": "dft", "known_error": "In our r²SCAN tests, work functions were 0.2 eV too low on average and up to 0.7 (37 faces of 16 crystals), and five elements' mean surface energies within 21% of measurement; compounds' are untested."}, "notes": ["The surface stress is rough: in our test on one face of a metal, it went from 0.8 to 1.9 N/m with the mesh and the thickness.", "The slab is bare and stoichiometric. A learned potential (PET-OMat) chose its cut and starting positions, from which r²SCAN+rVV10 relaxed it. A reconstruction may have been missed, and no other thickness was tried.", "The values leave out spin–orbit coupling."], "caution": "Some of these results are doubtful; see the notes after them.", "values": {"surface_energy_J_per_m2": 0.4, "work_function_eV": 4.73, "tensile_surface_stress_averaged_over_directions_N_per_m": 0.3, "outer_atoms_move_out_from_slab_middle_A": {"Sn": -0.4}}, "structure": {"cell": {"a": 8.3, "b": 4.295, "c": 8.791, "beta": 85.86}, "sites": [["Ag", "2e", 0.1413, 0.25, 0.3345], ["Cu", "2e", 0.5786, 0.25, 0.9912], ["Sn", "2e", 0.6427, 0.25, 0.3208], ["Te", "2e", 0.0969, 0.25, 0.6611], ["Te", "2e", 0.2484, 0.25, 1.0138], ["Te", "2e", 0.6167, 0.25, 0.6632]], "relaxed_in": "r²SCAN+rVV10", "starting_structure": "a calculated one from the Alexandria database", "slab": {"atoms": 24, "thickness_A": 12.5, "surface_cell": {"a": 4.29, "b": 11.65, "gamma": 90.0}}}, "ground_state": {"method": "r²SCAN+rVV10", "program": "dft", "energy_above_hull_meV_per_atom": 84, "magnetic_order": "none"}, "notes_on_the_results": {"notes": ["The cut breaks 12.0 Sn–Te (3.00 to 3.06 Å) bonds per nm², besides 4.0 Te–Te (3.43 Å) contacts, for the two new faces together.", "Another cut of this face, which the learned potential puts about as low or lower, wasn't calculated to the end or failed a check."]}, "run_times": {"this_property": ["The learned potential PET-OMat, first guess at the structure, which DFT may not use (12 atoms): 10 s on 4 vCPUs (Intel Xeon).", "The learned potential PET-OMat, screening and relaxations of candidate slabs, 3 runs (at most 112 atoms): from 54 s (1 face) to 6.9 min (14 faces) on 16 vCPUs, summing to 9.2 min.", "r²SCAN+rVV10 relaxation in a fixed cell, 2 runs (24 atoms, 45 k-points, cell with vacuum): 6 s (11 steps) and 8 s (10 steps) on one H100 GPU.", "r²SCAN+rVV10 relaxation in a fixed cell (48 atoms, 25 k-points, cell with vacuum, 12 steps): 5.7 min on 16 vCPUs (AMD EPYC).", "r²SCAN+rVV10 single point, 2 runs (cell with vacuum): 5 s (24 atoms, 91 k-points) and 7 s (48 atoms, 49 k-points) on one H100 GPU.", "r²SCAN+rVV10 single point, 4 runs: from 30 s (12 atoms, 715 k-points) to 80 s (24 atoms, 392 k-points) on 16 vCPUs (AMD EPYC), summing to 3.3 min.", "r²SCAN+rVV10 relaxation in a fixed cell, 4 runs (24 atoms, cell with vacuum): from 61 s (45 k-points, 6 steps) to 2.6 min (36 k-points, 15 steps) on 16 vCPUs (AMD EPYC), summing to 6.8 min.", "r²SCAN+rVV10 single point, 5 runs: from 30 s (12 atoms, 728 k-points) to 53 s (24 atoms, 91 k-points, cell with vacuum) on 16 vCPUs (AMD EPYC), summing to 3.5 min.", "Together these used 7.6 vCPU-hours and 27 s of an H100.", "These runs were for 7 cuts of its faces together."]}}